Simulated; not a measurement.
{"formula": "NiTa2Te2O10", "space_group": "P-1", "property": "infrared spectrum", "method": {"name": "r²SCAN+U (U = 2.4 eV on Ni), from the harmonic vibrations at Γ and the Born charges, with those charges from Berry phases, and with the electronic permittivity in HSE06", "program": "dft", "known_error": "In our tests of r²SCAN on 200 measured infrared and Raman lines of 41 crystals, half of the frequencies were within 1.6% and nine in ten within 7%, soft ones worst, but no intensity was compared with a measurement; none of those tests was on a magnet."}, "notes": ["In our tests HSE06's electronic permittivity was 5% below the measured one in MnO, and 7 to 25% below PBEsol+U's in four oxides.", "By symmetry, the optical modes are 21Ag, seen in Raman spectra alone; and 21Au, seen in infrared spectra alone.", "Only a few kinds of bond are examined in naming a mode's motion, so it may also stretch others.", "The lines are at their harmonic, transverse frequencies. Stability away from Γ wasn't calculated. Intensities are areas, averaged over directions and for a mole of the formula as it's written. A relative one has the largest as 100, and is null where symmetry forbids the line. Only the main shares of the kinetic energy are given.", "The values leave out spin–orbit coupling.", "The remaining notes are on the crystal's structure and ground state.", "In our tests on oxides of divalent Mn or Ni, the gap in r²SCAN with a U was mostly too narrow, by up to 1.8 eV.", "r²SCAN+U can choose the wrong magnetic order, or give one to a crystal that really has none."], "caution": "Some of these results are doubtful; see the notes after them.", "structure": {"cell": {"a": 4.971, "b": 6.533, "c": 6.574, "alpha": 83.94, "beta": 71.57, "gamma": 68.77}, "sites": [["Ni", "1a", 0, 0, 0], ["Ta", "2i", 0.3518, 0.3853, 0.871], ["Te", "2i", 0.2727, 0.2024, 0.4042], ["O", "2i", 0.0161, 0.3009, 0.0343], ["O", "2i", 0.2766, 0.4017, 0.5978], ["O", "2i", 0.3068, 0.9679, 0.6686], ["O", "2i", 0.3261, 0.8723, 0.1617], ["O", "2i", 0.3993, 0.4135, 0.1776]], "relaxed_in": "r²SCAN+U (U = 2.4 eV on Ni)", "starting_structure": "a calculated one from the Open Quantum Materials Database"}, "values": {"infrared_active_lines": 21, "strongest_line_cm-1": 622, "its_intensity_km_per_mol": 1952, "total_intensity_km_per_mol": 16646, "highest_polar_longitudinal_frequency_cm-1": 881, "lines": [{"frequency_cm-1": 87, "symmetry": "Ag", "relative_intensity": null, "raman_active": true, "kinetic_energy": "Ta 55%, Te 41%"}, {"frequency_cm-1": 109, "symmetry": "Au", "relative_intensity": 17, "raman_active": false, "kinetic_energy": "Te 58%, Ta 27%"}, {"frequency_cm-1": 113, "symmetry": "Ag", "relative_intensity": null, "raman_active": true, "kinetic_energy": "Te 58%, Ta 30%"}, {"frequency_cm-1": 131, "symmetry": "Au", "relative_intensity": 13, "raman_active": false, "kinetic_energy": "Te 44%, O 31%, Ta 16%"}, {"frequency_cm-1": 142, "symmetry": "Au", "relative_intensity": 6, "raman_active": false, "kinetic_energy": "Ni 79%"}, {"frequency_cm-1": 155, "symmetry": "Ag", "relative_intensity": null, "raman_active": true, "kinetic_energy": "Ta 70%, O 20%"}, {"frequency_cm-1": 166, "symmetry": "Au", "relative_intensity": 36, "raman_active": false, "kinetic_energy": "O 47%, Ni 35%, Ta 17%"}, {"frequency_cm-1": 167, "symmetry": "Ag", "relative_intensity": null, "raman_active": true, "kinetic_energy": "Te 54%, O 25%, Ta 20%"}, {"frequency_cm-1": 170, "symmetry": "Au", "relative_intensity": 11, "raman_active": false, "kinetic_energy": "Te 36%, O 33%, Ta 20%"}, {"frequency_cm-1": 191, "symmetry": "Ag", "relative_intensity": null, "raman_active": true, "kinetic_energy": "Te 48%, Ta 27%, O 24%"}, {"frequency_cm-1": 218, "symmetry": "Ag", "relative_intensity": null, "raman_active": true, "kinetic_energy": "O 66%, Ta 21%"}, {"frequency_cm-1": 227, "symmetry": "Au", "relative_intensity": 20, "raman_active": false, "kinetic_energy": "O 45%, Ni 31%, Te 17%"}, {"frequency_cm-1": 232, "symmetry": "Ag", "relative_intensity": null, "raman_active": true, "kinetic_energy": "O 76%"}, {"frequency_cm-1": 238, "symmetry": "Ag", "relative_intensity": null, "raman_active": true, "kinetic_energy": "O 63%, Ta 22%"}, {"frequency_cm-1": 243, "symmetry": "Au", "relative_intensity": 55, "raman_active": false, "kinetic_energy": "O 66%, Ni 27%"}, {"frequency_cm-1": 250, "symmetry": "Au", "relative_intensity": 59, "raman_active": false, "kinetic_energy": "O 54%, Ni 27%, Ta 17%"}, {"frequency_cm-1": 252, "symmetry": "Au", "relative_intensity": 35, "raman_active": false, "kinetic_energy": "O 70%, Ni 22%"}, {"frequency_cm-1": 267, "symmetry": "Au", "relative_intensity": 30, "raman_active": false, "kinetic_energy": "O 66%, Ni 21%"}, {"frequency_cm-1": 290, "symmetry": "Ag", "relative_intensity": null, "raman_active": true, "kinetic_energy": "O 66%, Ta 18%, Te 16%"}, {"frequency_cm-1": 316, "symmetry": "Ag", "relative_intensity": null, "raman_active": true, "kinetic_energy": "O 97%"}, {"frequency_cm-1": 319, "symmetry": "Ag", "relative_intensity": null, "raman_active": true, "kinetic_energy": "O 93%"}, {"frequency_cm-1": 320, "symmetry": "Au", "relative_intensity": 76, "raman_active": false, "kinetic_energy": "O 88%", "motion": "stretches Te–O"}, {"frequency_cm-1": 345, "symmetry": "Ag", "relative_intensity": null, "raman_active": true, "kinetic_energy": "O 88%"}, {"frequency_cm-1": 348, "symmetry": "Au", "relative_intensity": 22, "raman_active": false, "kinetic_energy": "O 73%, Te 17%"}, {"frequency_cm-1": 397, "symmetry": "Au", "relative_intensity": 17, "raman_active": false, "kinetic_energy": "O 95%"}, {"frequency_cm-1": 411, "symmetry": "Au", "relative_intensity": 42, "raman_active": false, "kinetic_energy": "O 95%"}, {"frequency_cm-1": 416, "symmetry": "Ag", "relative_intensity": null, "raman_active": true, "kinetic_energy": "O 91%", "motion": "stretches Ta–O"}, {"frequency_cm-1": 440, "symmetry": "Au", "relative_intensity": 45, "raman_active": false, "kinetic_energy": "O 89%", "motion": "stretches Ta–O"}, {"frequency_cm-1": 468, "symmetry": "Au", "relative_intensity": 49, "raman_active": false, "kinetic_energy": "O 96%", "motion": "stretches Ta–O and Te–O"}, {"frequency_cm-1": 470, "symmetry": "Ag", "relative_intensity": null, "raman_active": true, "kinetic_energy": "O 97%", "motion": "stretches Te–O"}, {"frequency_cm-1": 485, "symmetry": "Ag", "relative_intensity": null, "raman_active": true, "kinetic_energy": "O 99%", "motion": "stretches Ta–O"}, {"frequency_cm-1": 519, "symmetry": "Ag", "relative_intensity": null, "raman_active": true, "kinetic_energy": "O 96%", "motion": "stretches Ta–O"}, {"frequency_cm-1": 530, "symmetry": "Au", "relative_intensity": 93, "raman_active": false, "kinetic_energy": "O 92%", "motion": "stretches Ta–O and Te–O"}, {"frequency_cm-1": 619, "symmetry": "Ag", "relative_intensity": null, "raman_active": true, "kinetic_energy": "O 98%", "motion": "stretches Te–O and Ta–O"}, {"frequency_cm-1": 622, "symmetry": "Au", "relative_intensity": 100, "raman_active": false, "kinetic_energy": "O 95%", "motion": "stretches Ta–O"}, {"frequency_cm-1": 659, "symmetry": "Ag", "relative_intensity": null, "raman_active": true, "kinetic_energy": "O 95%", "motion": "stretches Te–O"}, {"frequency_cm-1": 678, "symmetry": "Ag", "relative_intensity": null, "raman_active": true, "kinetic_energy": "O 95%", "motion": "stretches Ta–O"}, {"frequency_cm-1": 683, "symmetry": "Au", "relative_intensity": 6, "raman_active": false, "kinetic_energy": "O 93%", "motion": "stretches Te–O and Ta–O"}, {"frequency_cm-1": 723, "symmetry": "Ag", "relative_intensity": null, "raman_active": true, "kinetic_energy": "O 97%", "motion": "stretches Ta–O and Te–O"}, {"frequency_cm-1": 749, "symmetry": "Au", "relative_intensity": 76, "raman_active": false, "kinetic_energy": "O 95%", "motion": "stretches Ta–O and Te–O"}, {"frequency_cm-1": 817, "symmetry": "Au", "relative_intensity": 43, "raman_active": false, "kinetic_energy": "O 98%", "motion": "stretches Ta–O"}, {"frequency_cm-1": 845, "symmetry": "Ag", "relative_intensity": null, "raman_active": true, "kinetic_energy": "O 97%", "motion": "stretches Ta–O"}]}, "ground_state": {"method": "r²SCAN+U", "program": "dft", "energy_above_hull_meV_per_atom": 24, "magnetic_order": "antiferromagnetic"}, "notes_on_the_results": {"notes": ["The second strongest line, at 530 cm⁻¹, is 93% as strong as the strongest, so a small error could make them change places.", "The Born charges, as means over directions and each element's atoms, are 2.51 for Ni, 6.16 for Ta, 4.73 for Te and −2.43 for O. A line's dipole needn't follow from the mean Born charges, since their principal values run from 2.81 to 6.27 for Te and from −4.76 to −0.91 for O."]}, "run_times": {"this_property": ["r²SCAN+U finite-difference Γ-point phonons with their ground state (30 atoms, 24 k-points, spin-polarised): 18 min on 16 vCPUs (Intel Xeon).", "r²SCAN+U single point with Berry-phase polarisation, 46 runs (30 atoms, 45 k-points, spin-polarised): 21 s to 2.1 min each on 16 vCPUs, summing to 44 min.", "HSE06 single point (30 atoms, 8 k-points, spin-polarised): 42 s on 16 vCPUs (Intel Xeon).", "HSE06 DFPT permittivity and Born charges with their ground state (30 atoms, 8 k-points, further k-points of its own for the field's response, spin-polarised): 5.6 min on 32 vCPUs (Intel Xeon).", "Together these used 20 vCPU-hours."]}}